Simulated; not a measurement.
{"formula": "TlGdMo2O8", "space_group": "P-3m1", "property": "magnetic ground state among collinear orders", "method": {"name": "r²SCAN", "program": "dft", "known_error": "On compounds whose moments are Gd's in our tests, it told rightly whether a magnet has a net moment or is an antiferromagnet in 74 of 88, and gave a net moment to 14 of the 68 antiferromagnets. Its competing phases and elements may have used any of our builds. Put on one zero, their energies agreed within 0.13 meV per atom in nine of ten, but about one magnetic run in fifty ended in another state."}, "notes": ["The moments are spins alone, and a site's is that within a sphere whose radius is about 0.4 of its atom's shortest bond.", "The values with spin–orbit coupling rest on a further run, with no atom moved and the spins started along c. All the others leave it out.", "In a wide-gap oxide of Ti, V, Nb, Ta, Mo or W, the gap in r²SCAN is typically 0 to 15% below the measured edge of absorption, by our tests."], "caution": "Some of these results are doubtful; see the notes after them.", "values": {"magnetic_order": "ferromagnetic", "kind_of_order_is_decided_in_this_method": false, "net_moment_μB_per_formula_unit": 7.0, "magnetisation_T": 0.34, "site_moments_μB": {"Gd": 6.85}, "with_spin_orbit": {"sizes_of_spin_moments_μB": {"Gd": 6.83}, "net_spin_moment_μB_per_formula_unit": 6.97}, "without_it_on_the_same_k_points": {"sizes_of_spin_moments_μB": {"Gd": 6.85}, "net_spin_moment_μB_per_formula_unit": 7.0}, "list_of_orders": [{"order": "spins opposed in 2/3 of the Gd–Gd pairs at 6.02 Å and all at 7.58 Å", "energy_meV_per_magnetic_atom": -0.2}, {"order": "spins opposed in 2/3 of the Gd–Gd pairs at 6.02 Å and none at 7.58 Å", "energy_meV_per_magnetic_atom": -0.2}, {"order": "parallel spins", "energy_meV_per_magnetic_atom": 0}, {"order": "spins opposed in none of the Gd–Gd pairs at 6.02 Å and all at 7.58 Å", "energy_meV_per_magnetic_atom": 0.0}]}, "structure": {"cell": {"a": 6.015, "c": 7.584}, "sites": [["Tl", "1a", 0, 0, 0], ["Gd", "1b", 0, 0, 0.5], ["Mo", "2d", "1/3", "2/3", 0.2359], ["O", "2d", "1/3", "2/3", 1.0091], ["O", "6i", 0.1716, 0.8284, 0.3128]], "relaxed_in": "r²SCAN", "starting_structure": "a calculated one from the Open Quantum Materials Database"}, "ground_state": {"method": "r²SCAN", "program": "dft", "energy_above_hull_meV_per_atom": 39}, "notes_on_the_results": {"notes": ["By their coarse meshes of k-points, the list's energies can be several meV off.", "The lowest orders that were compared lie within 1 meV per magnetic atom of each other, so in this method the crystal would order only below about 10 K, if at all, unless other pairs of spins couple more strongly.", "The crystal lies 39 meV per atom above another structure of this formula, one from the Materials Project in space group Pbcn.", "The magnetic order is undecided, since the lowest states are too close to rank with confidence. One of them has opposed spins and no net moment, and the values are for another.", "No state is clearly lower than this one, of those found from four collinear starts. The list's distances and energies, per Gd, are from rougher runs with fewer k-points, on the structure relaxed from parallel spins. With the full k-points, and relaxed only where that promised a gain, the best other state lies 0.2 meV per Gd lower. That is so slight that parallel spins are shown by convention. The gap depends on the order: in r²SCAN and on the same k-points, another state, with opposed spins and no net moment, has a gap that is 0.08 eV wider."]}}